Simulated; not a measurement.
{"formula": "K2Fe(SO4)2·6H2O", "space_group": "P2_1/c", "property": "refractive index and optical absorption", "method": {"name": "r²SCAN+U by independent particles, moved to HSE06's gap, without excitons, local fields, phonons or spin–orbit coupling", "program": "dft", "known_error": "We have no test on magnets, and in our tests on 54 other crystals with direct gaps over 1.2 eV, it missed the refractive index measured below the gap by 3% on average."}, "notes": ["In a magnet one shift for all transitions is crude, and those within an ion's own shell, which colour many such crystals, are missing.", "The onsets share the error of HSE06's gap. In our tests on 44 magnetic insulators of 3d metals, HSE06 missed the measured gap, mostly an edge of absorption, by 0.7 eV on average, and was usually too wide.", "The remaining notes are on the crystal's structure and ground state.", "In our tests on oxides, the gap in r²SCAN with a U missed measured ones by 0.5 eV on average, and was about as often too wide as too narrow.", "r²SCAN+U can choose the wrong magnetic order, or give one to a crystal that really has none."], "caution": "The crystal's structure or ground state is in some doubt; see the notes after the results.", "structure": {"cell": {"a": 6.189, "b": 12.144, "c": 8.994, "beta": 103.89}, "sites": [["K", "4e", 0.3425, 0.1579, 0.6339], ["Fe", "2a", 0, 0, 0], ["H", "4e", -0.0781, 0.1036, 0.726], ["H", "4e", -0.0055, 0.1941, 0.8528], ["H", "4e", 0.099, 0.1245, 0.2578], ["H", "4e", 0.3377, 0.5628, 0.3939], ["H", "4e", 0.3327, 0.6471, 0.5267], ["H", "4e", 0.3262, 0.0894, 0.2234], ["S", "4e", 0.2768, 0.633, 0.0868], ["O", "4e", 0.0282, 0.1191, 0.8246], ["O", "4e", 0.0532, 0.669, 0.1017], ["O", "4e", 0.1761, 0.1162, 0.1755], ["O", "4e", 0.2583, 0.5735, 0.9413], ["O", "4e", 0.2987, 0.5703, 0.4933], ["O", "4e", 0.3801, 0.5586, 0.2157], ["O", "4e", 0.4239, 0.7306, 0.093]], "relaxed_in": "r²SCAN+U (U = 2.5 eV on Fe)", "starting_structure": "a measured one from the Crystallography Open Database"}, "values": {"refractive_index_at_long_wavelengths": 1.52, "electronic_permittivity": 2.3, "refractive_index_at_589_nm": 1.53, "refractive_index_at_589_nm_by_polarisation": {"perpendicular to the bc plane": 1.52, "along b": 1.53, "along c": 1.54}, "birefringence_at_long_wavelengths": 0.014, "birefringence_at_589_nm": 0.014, "abbe_number": 74, "onset_of_direct_absorption_at_1_per_μm_eV": 6.5, "onset_above_band_gap_eV": 2.17, "onset_of_direct_absorption_at_10_per_μm_eV": 8.18, "direct_absorption_at_589_nm_per_μm": 0, "efficiency_of_an_ideal_solar_cell_0.5_μm_thick_by_direct_absorption_percent": 0.0}, "measured": ["Measured: refractive index 1.476 (at 589 nm).", "Measured: size of the birefringence 0.021 (monoclinic Tutton's salt, single crystal, at 589 nm)."], "ground_state": {"method": "r²SCAN+U", "program": "dft", "energy_above_hull_meV_per_atom": 0, "magnetic_order": "ferromagnetic", "kind_of_order_is_decided_in_this_method": false}, "notes_on_the_results": {"notes": ["Every transition is moved up by 0.63 eV, which makes the least direct gap 4.35 eV, as in HSE06. That is also its band gap, to within 0.02 eV.", "The transition across r²SCAN+U's least direct gap, at Γ, is forbidden or nearly so: its Kane energy 2|p|²/m is under 0.01 eV. No transition at that point up to 3.0 eV higher has a mean Kane energy of 1 eV.", "Direct absorption that is under 1 per μm, but can still matter in a thick piece, begins at the least direct gap of 4.35 eV.", "The polarisations' onsets lie close together: their spread, from where one reaches 1 per μm to where all do, is 0.05 eV.", "The remaining notes are on the crystal's structure and ground state.", "The magnetic order is undecided, since the lowest states are too close to rank with confidence."]}, "run_times": {"this_property": ["HSE06 single point with band energies (62 atoms, 12 k-points, bands at 8 k-points, spin-polarised): 91 s on 32 vCPUs (AMD EPYC).", "r²SCAN+U single point with independent-particle optics (62 atoms, 63 k-points, 311 bands, k·p interpolation between the k-points, spin-polarised): 2.8 min on 16 vCPUs (AMD EPYC).", "r²SCAN+U single point with independent-particle optics (62 atoms, 63 k-points, 1 k-point for the optics, 106 empty bands, spin-polarised): 3.6 min on 16 vCPUs (AMD EPYC).", "Together these used 2.5 vCPU-hours."]}}